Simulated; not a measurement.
{"formula": "Hf4AlGeC2", "space_group": "P-6m2", "property": "Bader charges", "method": {"name": "r²SCAN, with Bader's analysis of the density", "program": "our DFT code", "known_error": "In our tests on over 100 crystals, our DFT code's and VASP's mean charges of an element differed by 0.01 e in the median, and by about 0.3 e at most, in perchlorates, where our DFT code's match a calculation with all the electrons."}, "notes": ["Sites are numbered by element in the order of the structure's list, and are given only where an element's atoms differ by 0.05 e or more.", "A Bader charge is not an oxidation state: in a salt it's usually smaller, and in an alloy it also counts how the atoms share the space.", "Our own script averages the atoms' charges, and gives any maximum of the density on a bond between two like atoms of a non-metal or metalloid to those atoms.", "Electrons between the atoms, as in an electride, count as an atom's unless the density has a maximum there.", "The values leave out spin–orbit coupling."], "values": {"mean_charges_e": {"Hf": 1.64, "Al": -0.91, "Ge": -1.15, "C": -2.24}, "charges_of_unlike_sites_e": {"Hf1": 1.71, "Hf2": 1.56}, "mean_basin_volumes_Å3": {"Hf": 13.6, "Al": 24.1, "Ge": 23.2, "C": 13.8}}, "structure": {"cell": {"a": 3.279, "c": 13.901}, "sites": [["Hf", "2g", 0, 0, 0.3459], ["Hf", "2h", "1/3", "2/3", 0.1664], ["Al", "1a", 0, 0, 0], ["Ge", "1d", "1/3", "2/3", 0.5], ["C", "2i", "2/3", "1/3", 0.2569]], "relaxed_in": "r²SCAN", "starting_structure": "a calculated one from the Open Quantum Materials Database"}, "ground_state": {"method": "r²SCAN", "program": "our DFT code", "energy_above_hull_meV_per_atom": 55, "magnetic_order": "none"}, "run_times": {"this_property": ["Our DFT code, r²SCAN single point with Bader charges (8 atoms, 900 k-points): 49 s on 4 vCPUs (AMD EPYC)."]}}